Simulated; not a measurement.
{"material": "amorphous SiO₂/largely crystalline HfO₂ with an oxide layer of 75% Al and 25% Ag", "family": "dipole layers between amorphous silica and largely crystalline hafnia", "design": {"dopant": "Al", "codopant": "Ag", "share": 25}, "added_cations_1e14_per_cm2": {"Ag": 1.81, "Al": 5.44}, "method": "Learned potentials made this structure. NEP89 quenched the two films, and PET-MAD relaxed them, and then, with every mass set to 25 u, melted the middle of the stack at 5000 K, held it at 3200 K for 4.5 ps, cooled it to 1400 K in 9 ps and then to 100 K, and relaxed it. r²SCAN at 500 eV (PAW, Γ point, dipole correction) then relaxed it for up to 12 steps, towards 0.12 eV/Å. Atoms tagged 0 stayed where the potentials put them, and those tagged 2 moved as one body. The undoped stacks' and crystalline oxides' values were calculated beforehand in the DFT code, with the same PAW files. A threshold shift is the vacuum step of a blank, which is the same stack with a layer of HfO₂, less this stack's.", "check_against_measurements": "This method missed its check: for six elements, differences between mean shifts were 0.32 V off, where 0.25 was allowed and predicting no change gives 0.44. That supports a large change's direction, and not its size. The other quantities are unchecked. No measured shift was compared for Ag. Measured with Al alone, in other stacks: +40 mV for each 10¹⁴/cm² (Suarez-Segovia et al., IEEE Electron Device Letters), and +0.12 V for 0.56 nm of its oxide (Zheng et al., IEEE Transactions on Electron Devices, 2022).", "limits": "There is no silicon channel, gate metal or fixed charge, and the layer was put at the interface by hand. The potentials have no explicit long-range electrostatics. PET-MAD's energies favour large dipoles more than r²SCAN's do, so it probably exaggerates differences between layers. The slab's free faces can set its gap. The melt's height is fixed by an assumed volume for each oxide, which the added thickness mostly repeats.", "note": "This is one small glass. Its step scatters from glass to glass by 0.6 to 1.2 V, depending on the layer, so only the mean of many is a prediction. A state's shares are as the DFT code divides it among the atoms, and another division would give other shares.", "zero_of_the_shifts": "The blank only adds HfO₂ to HfO₂, which should shift nothing, yet its vacuum step lies 0.26 ± 0.05 V from that of the stack with no layer, for an unknown cause. So the zero of these shifts is unsure by about that much, and those from the blank were mostly more negative than the measured ones.", "threshold_shift_of_all_cells_V": {"mean": -0.353, "standard_error": 0.078, "cells": 125, "mean_from_the_stack_with_no_layer": -0.095}, "r2SCAN": {"vacuum_step_hafnia_less_silica_eV": -1.19, "slab_gap_eV": 3.08, "highest_filled_state_shares": {"O": 0.94, "Si": 0.0, "Hf": 0.05, "Al": 0.0, "Ag": 0.01}, "lowest_empty_state_shares": {"O": 0.44, "Si": 0.01, "Hf": 0.05, "Al": 0.09, "Ag": 0.41}, "threshold_shift_V": -0.436, "largest_force_left_eV_per_angstrom": 0.037, "dopants": {"Ag": {"effective_coordination_number": 2.47, "oxygen_bond_angstrom": 2.228, "share_of_its_oxygens_on_Si": 0.0, "share_of_its_oxygens_on_Hf": 0.75}, "Al": {"effective_coordination_number": 3.91, "oxygen_bond_angstrom": 1.767, "share_of_its_oxygens_on_Si": 0.45, "share_of_its_oxygens_on_Hf": 0.5}}, "Si_O_Si_bridges": 43, "oxygens_on_one_Si": 10, "O_O_bonds": 0}, "structure_from_the_learned_potentials": {"cell_angstrom": [10.5, 10.5, 29.0], "elements": "O O O Si O Si Si Si O O O O O O Si O Si Si O O O O O O Si O Si O O Si Si Si O Si O O O Si Si O O O O O O O O Si O O O Si O Si O O O O O O Si O Si O Si O Si O Si O Si O O O O O O O Hf O O O O O O Hf Hf Hf O Hf O Hf O O Hf O O O O O O O O O O Hf O O Hf O O O O Hf O Hf Hf O O O O Hf O Hf O O Hf O O O Hf Hf O O Hf Hf Hf Hf O Hf Hf O O Hf O Al O Ag O O O O Al O O Al Al Al Ag Al O O", "tags": "101000111111111001111000110001010101111100111011101011100000001001110000112112112122122211111222121211211222112211112222212112211111212222212221111111111111111111", "positions_angstrom": [[7.782, 5.671, 10.974], [4.009, 0.845, 6.082], [1.898, 1.51, 12.408], [4.506, 9.771, 6.196], [3.148, 3.468, 6.549], [2.521, 4.906, 7.145], [3.28, 4.711, 10.052], [9.078, 3.002, 9.606], [6.438, 8.111, 14.38], [1.071, 3.961, 12.818], [8.549, 4.128, 13.036], [9.159, 8.074, 10.367], [1.787, 5.083, 10.516], [8.389, 7.585, 12.7], [5.69, 0.395, 12.44], [4.399, 2.02, 8.442], [7.486, 9.611, 6.388], [4.593, 1.063, 9.8], [4.144, 10.446, 12.729], [3.166, 0.5, 10.324], [10.186, 5.849, 11.623], [7.993, 0.663, 6.247], [10.472, 0.589, 6.631], [8.596, 8.468, 5.974], [6.876, 8.189, 12.851], [5.917, 7.309, 11.893], [9.773, 7.464, 6.529], [3.448, 8.718, 5.485], [9.188, 4.302, 8.659], [2.76, 0.28, 11.889], [3.411, 1.947, 7.144], [7.511, 4.244, 11.752], [0.634, 7.739, 5.64], [1.963, 2.747, 13.46], [2.069, 1.305, 7.802], [1.787, 9.528, 12.095], [1.769, 7.134, 12.844], [8.9, 6.795, 11.364], [0.561, 4.49, 11.384], [7.818, 3.082, 10.622], [2.666, 6.396, 6.437], [0.243, 10.16, 9.027], [1.26, 2.259, 14.83], [4.456, 5.601, 10.702], [3.651, 3.274, 10.639], [9.349, 5.873, 6.457], [5.628, 10.251, 9.785], [2.094, 8.035, 11.545], [1.19, 7.895, 10.216], [8.902, 1.745, 8.525], [5.353, 1.603, 11.258], [9.834, 4.478, 7.17], [3.615, 8.0, 10.957], [8.317, 4.332, 14.645], [10.377, 3.223, 10.585], [1.863, 9.152, 7.325], [10.144, 7.732, 8.106], [6.03, 9.548, 5.615], [9.42, 3.087, 6.365], [0.948, 4.583, 7.319], [9.185, 1.55, 6.925], [3.348, 5.159, 8.503], [4.94, 7.109, 10.647], [7.209, 9.273, 7.951], [2.166, 7.961, 6.211], [6.345, 1.25, 13.577], [10.435, 8.555, 9.449], [6.043, 4.105, 12.331], [1.078, 0.036, 7.687], [4.611, 9.432, 7.794], [5.838, 8.989, 8.749], [5.655, 7.423, 9.137], [7.738, 5.762, 15.021], [2.057, 5.501, 15.181], [1.715, 4.473, 23.462], [3.545, 3.142, 13.501], [0.797, 5.99, 17.858], [4.154, 0.964, 23.512], [6.039, 6.597, 15.66], [8.464, 4.455, 19.686], [1.75, 2.726, 21.506], [6.27, 6.764, 17.62], [1.714, 0.973, 23.459], [6.967, 7.968, 23.463], [0.548, 4.25, 19.688], [5.592, 4.467, 21.989], [0.344, 4.47, 21.987], [8.26, 6.216, 23.087], [10.305, 2.285, 17.49], [6.893, 2.981, 19.386], [4.342, 7.613, 16.071], [2.114, 6.126, 19.457], [3.1, 8.044, 19.567], [4.157, 4.466, 23.513], [5.591, 0.965, 21.99], [9.405, 0.969, 23.515], [0.658, 1.008, 19.844], [1.752, 9.718, 21.505], [0.353, 9.783, 17.946], [9.408, 4.468, 23.512], [8.398, 0.774, 19.0], [0.607, 7.857, 19.735], [9.723, 2.721, 21.697], [5.963, 4.672, 19.862], [8.798, 6.153, 17.801], [8.258, 9.716, 23.088], [9.728, 9.721, 21.699], [4.475, 2.716, 21.699], [7.233, 9.704, 19.445], [7.678, 3.485, 17.586], [7.002, 6.218, 21.504], [9.726, 6.218, 21.693], [3.378, 9.755, 17.676], [3.218, 4.827, 16.555], [5.232, 2.848, 18.119], [9.681, 4.358, 18.079], [8.257, 2.718, 23.09], [4.477, 9.715, 21.697], [7.003, 9.712, 21.506], [6.966, 4.47, 23.46], [1.716, 7.967, 23.456], [4.815, 0.83, 18.011], [1.753, 6.215, 21.5], [10.162, 7.687, 17.935], [0.346, 7.822, 15.597], [4.477, 6.216, 21.696], [0.341, 0.972, 21.989], [5.906, 0.978, 19.792], [9.632, 3.996, 15.571], [6.728, 9.682, 12.21], [2.006, 9.801, 19.318], [2.162, 2.886, 19.413], [9.408, 7.966, 23.509], [8.969, 1.125, 15.222], [0.344, 7.967, 21.984], [5.595, 7.965, 21.99], [3.008, 6.215, 23.085], [3.007, 2.717, 23.088], [4.157, 7.965, 23.513], [7.294, 6.236, 19.333], [3.008, 9.714, 23.087], [7.0, 2.716, 21.507], [6.964, 0.967, 23.46], [4.569, 7.976, 18.107], [5.941, 9.629, 17.919], [10.251, 2.324, 15.684], [5.161, 4.67, 15.982], [9.877, 9.682, 15.14], [3.115, 4.459, 19.96], [7.189, 3.224, 15.057], [3.176, 1.061, 19.329], [5.913, 7.897, 19.867], [6.174, 3.25, 16.585], [3.534, 6.136, 17.997], [5.999, 1.403, 16.311], [7.23, 1.446, 15.016], [1.269, 6.809, 14.457], [4.626, 3.178, 12.111], [2.444, 8.779, 15.807], [10.047, 0.836, 18.478], [2.423, 3.316, 17.463], [8.488, 8.2, 19.092]]}, "structure_after_r2SCAN": {"cell_angstrom": [10.5, 10.5, 29.0], "elements": "O O O Si O Si Si Si O O O O O O Si O Si Si O O O O O O Si O Si O O Si Si Si O Si O O O Si Si O O O O O O O O Si O O O Si O Si O O O O O O Si O Si O Si O Si O Si O Si O O O O O O O Hf O O O O O O Hf Hf Hf O Hf O Hf O O Hf O O O O O O O O O O Hf O O Hf O O O O Hf O Hf Hf O O O O Hf O Hf O O Hf O O O Hf Hf O O Hf Hf Hf Hf O Hf Hf O O Hf O Al O Ag O O O O Al O O Al Al Al Ag Al O O", "tags": "101000111111111001111000110001010101111100111011101011100000001001110000112112112122122211111222121211211222112211112222212112211111212222212221111111111111111111", "positions_angstrom": [[7.757, 5.746, 10.87], [4.009, 0.845, 6.082], [1.995, 1.569, 12.445], [4.506, 9.771, 6.196], [3.148, 3.468, 6.549], [2.521, 4.906, 7.145], [3.28, 4.755, 10.055], [9.09, 3.0, 9.597], [6.595, 8.401, 14.305], [1.112, 4.017, 12.77], [8.616, 4.261, 12.904], [9.143, 8.128, 10.317], [1.773, 5.104, 10.457], [8.428, 7.638, 12.617], [5.781, 0.483, 12.392], [4.399, 2.02, 8.442], [7.486, 9.611, 6.388], [4.621, 1.079, 9.79], [4.24, 10.514, 12.714], [3.196, 0.539, 10.33], [10.184, 5.88, 11.514], [7.993, 0.663, 6.247], [10.472, 0.589, 6.631], [8.596, 8.468, 5.974], [6.961, 8.33, 12.759], [5.924, 7.421, 11.9], [9.773, 7.464, 6.529], [3.448, 8.718, 5.485], [9.188, 4.302, 8.659], [2.833, 0.335, 11.904], [3.411, 1.947, 7.144], [7.529, 4.322, 11.666], [0.634, 7.739, 5.64], [2.047, 2.853, 13.437], [2.069, 1.305, 7.802], [1.846, 9.597, 12.107], [1.75, 7.198, 12.794], [8.904, 6.831, 11.285], [0.562, 4.516, 11.342], [7.818, 3.119, 10.587], [2.666, 6.396, 6.437], [0.243, 10.16, 9.027], [1.37, 2.406, 14.826], [4.424, 5.664, 10.738], [3.663, 3.322, 10.632], [9.349, 5.873, 6.457], [5.635, 10.264, 9.767], [2.109, 8.11, 11.52], [1.2, 7.954, 10.202], [8.902, 1.745, 8.525], [5.396, 1.668, 11.214], [9.834, 4.478, 7.17], [3.628, 8.071, 10.932], [8.415, 4.556, 14.499], [10.387, 3.219, 10.577], [1.863, 9.152, 7.325], [10.144, 7.732, 8.106], [6.03, 9.548, 5.615], [9.42, 3.087, 6.365], [0.948, 4.583, 7.319], [9.185, 1.55, 6.925], [3.348, 5.159, 8.503], [4.944, 7.16, 10.659], [7.209, 9.273, 7.951], [2.166, 7.961, 6.211], [6.453, 1.334, 13.523], [10.435, 8.576, 9.433], [6.081, 4.185, 12.278], [1.078, 0.036, 7.687], [4.611, 9.432, 7.794], [5.838, 8.989, 8.749], [5.655, 7.423, 9.137], [7.822, 5.987, 14.842], [2.183, 5.757, 15.132], [1.899, 4.858, 23.332], [3.62, 3.264, 13.47], [0.965, 6.356, 17.756], [4.338, 1.349, 23.382], [6.178, 6.878, 15.556], [8.626, 4.813, 19.559], [1.934, 3.111, 21.375], [6.444, 7.118, 17.49], [1.898, 1.358, 23.328], [7.151, 8.352, 23.333], [0.721, 4.62, 19.575], [5.776, 4.852, 21.859], [0.527, 4.854, 21.856], [8.444, 6.601, 22.956], [10.418, 2.654, 17.396], [7.021, 3.361, 19.251], [4.474, 7.898, 15.938], [2.292, 6.489, 19.34], [3.281, 8.409, 19.44], [4.341, 4.851, 23.383], [5.775, 1.35, 21.86], [9.588, 1.354, 23.384], [0.823, 1.379, 19.712], [1.936, 10.102, 21.374], [0.515, 10.148, 17.8], [9.591, 4.853, 23.382], [8.566, 1.095, 18.854], [0.791, 8.257, 19.605], [9.907, 3.106, 21.566], [6.122, 5.056, 19.73], [8.966, 6.502, 17.66], [8.442, 10.101, 22.958], [9.912, 10.106, 21.569], [4.659, 3.101, 21.569], [7.39, 10.059, 19.314], [7.798, 3.857, 17.454], [7.186, 6.603, 21.373], [9.91, 6.603, 21.563], [3.526, 10.095, 17.541], [3.389, 5.138, 16.479], [5.354, 3.207, 17.988], [9.843, 4.717, 17.978], [8.441, 3.103, 22.959], [4.66, 10.1, 21.566], [7.187, 10.097, 21.376], [7.15, 4.855, 23.329], [1.9, 8.352, 23.326], [4.953, 1.169, 17.899], [1.937, 6.6, 21.37], [10.326, 8.04, 17.81], [0.468, 8.11, 15.552], [4.661, 6.6, 21.566], [0.525, 1.356, 21.859], [6.077, 1.344, 19.659], [9.757, 4.273, 15.386], [6.831, 9.8, 12.068], [2.167, 10.15, 19.183], [2.335, 3.24, 19.301], [9.592, 8.351, 23.379], [9.077, 1.386, 15.166], [0.528, 8.352, 21.854], [5.779, 8.35, 21.859], [3.192, 6.6, 22.955], [3.19, 3.102, 22.958], [4.34, 8.35, 23.383], [7.469, 6.611, 19.2], [3.192, 10.099, 22.957], [7.184, 3.101, 21.376], [7.148, 1.351, 23.329], [4.728, 8.327, 17.974], [6.092, 9.978, 17.795], [10.342, 2.607, 15.605], [5.307, 4.967, 15.845], [10.014, 9.97, 15.066], [3.282, 4.818, 19.838], [7.302, 3.448, 14.932], [3.339, 1.408, 19.232], [6.08, 8.261, 19.735], [6.308, 3.557, 16.459], [3.718, 6.47, 17.897], [6.119, 1.706, 16.223], [7.337, 1.675, 14.933], [1.328, 7.027, 14.442], [4.672, 3.259, 12.069], [2.63, 9.11, 15.596], [10.212, 1.183, 18.356], [2.562, 3.634, 17.35], [8.646, 8.547, 18.971]]}, "run_times": ["melt and quench of 2 cells with the learned potential PET-MAD, 64 runs (162 atoms): 2,179 to 6,500 s each on 4 vCPUs (AMD EPYC, Intel Xeon).", "r²SCAN relaxation, 127 runs (162 atoms): 92 to 948 s each on 16 vCPUs (AMD EPYC, Intel Xeon).", "HSE06 single point, 4 runs (162 atoms): 328 to 1,134 s each on 16 vCPUs (AMD EPYC, Intel Xeon)."]}